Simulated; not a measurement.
{"material": "amorphous Zr₀.₉Si₀.₁O₂ on GaN", "family": "amorphous insulators on GaN and silicon carbide", "design": {"channel": "GaN", "host": "Zr", "guest": "Si", "share": 0.1, "nitrogen": 0}, "what": "one cell of amorphous Zr₀.₉Si₀.₁O₂", "formula": "Zr30O66Si3", "method": "Quenched from the melt with the learned potential PET-MAD, which also gave the vibrations, and relaxed with its cell in r²SCAN (our DFT code). The gap with vibrations is from one snapshot, so its difference from the gap at rest is noisy. A gap is at Γ. It passes over one filled level for every 20 anions, and up to as many empty ones that are spread over fewer than ten atoms. The optical permittivity is from r²SCAN in VASP.", "check_against_measurements": {"summary": "Barriers for holes were compared with 18 photoemission values from three groups, mostly of simple oxides on GaN. A change of insulator within one group's values was 0.63 eV off, against 1.03 eV for predicting no change, but among the metal oxides alone it was hardly better than predicting no change. Barriers for electrons failed the same check (1.6 eV off, no better than no change), and oxynitrides, the interface's own dipole and the other properties are unchecked.", "properties": {"barrier for holes": {"bar": "missed, with an error in a change of 0.63 eV, where 0.5 was allowed and predicting no change gives 1.03", "least_change_taken_as_resolved": "0.65 eV"}}, "failed": {"barrier for electrons": "an error in a change of 1.63 eV, against a bar of 0.50 and 1.60 for predicting no change"}}, "known_limit": "Against 12 measured cases on GaN and SiC, ten of this method's conduction edges were within about 0.8 eV, as often high as low. MgO's was about 3 eV too low, and that of an oxide of Al and Ti 1.5 eV too high. So a change in the barrier for electrons between insulators was no better than predicting none.", "caveats": ["By our own rule, a cell is partly crystallised if its cations' strongest Bragg peak is over half a perfect crystal's. Glassy ones have 0.15 to 0.4 of it, and some lie between.", "The hybrid's gaps of these glasses can miss those of real films by about 2 eV either way. Silica's is 9.9 eV against a measured 8.9 (Afanas'ev and Stesmans, 2000), and MgO's barriers on GaN are 2.3 eV for holes and 0.1 for electrons, against a measured 1.2 and 2.8 (Supardan and colleagues, 2019)."], "quench_ps": 13.8, "partly_crystallised": false, "density_g_cm3": 4.992, "optical_permittivity_zz": 4.252, "gap_ev": {"r2scan": 4.206, "hse06": 5.305, "dielectric_dependent_pbe0": 5.933, "dielectric_dependent_pbe0_with_vibrations": 5.699}, "cations": {"Si": {"anions_around": 4.0, "median_bond_angstrom": 1.627}, "Zr": {"anions_around": 6.3, "median_bond_angstrom": 2.117}}, "largest_force_left_ev_angstrom": 0.052, "structure_from_learned_potential": {"lattice_angstrom": [[10.893, 0.0, 0.0], [0.0, 10.893, 0.0], [0.0, 0.0, 10.893]], "sites_fractional": [["Si", 0.8951, 0.4843, 0.9735], ["Zr", 0.4442, 0.0549, 0.1787], ["Si", 0.7191, 0.2895, 0.061], ["Zr", 0.3121, 0.0167, 0.4366], ["Zr", 0.159, 0.9025, 0.177], ["O", 0.1449, 0.0837, 0.1444], ["O", 0.3478, 0.1563, 0.3237], ["Zr", 0.6791, 0.2578, 0.6093], ["O", 0.7907, 0.6524, 0.6556], ["O", 0.8257, 0.5936, 0.4167], ["O", 0.6044, 0.7097, 0.9554], ["O", 0.796, 0.5725, 0.0389], ["O", 0.2522, 0.5584, 0.133], ["Zr", 0.6629, 0.6214, 0.5141], ["O", 0.3159, 0.827, 0.7048], ["O", 0.4654, 0.9649, 0.5379], ["O", 0.5248, 0.2237, 0.5127], ["O", 0.1844, 0.4974, 0.3655], ["Zr", 0.2386, 0.1211, 0.9713], ["O", 0.8645, 0.3364, 0.0196], ["O", 0.9815, 0.0138, 0.5293], ["O", 0.0386, 0.5155, 0.6035], ["Zr", 0.9695, 0.2753, 0.8213], ["O", 0.3224, 0.6969, 0.9285], ["Zr", 0.9051, 0.1227, 0.4117], ["O", 0.4641, 0.6868, 0.1692], ["Zr", 0.9753, 0.6557, 0.702], ["Zr", 0.2349, 0.3092, 0.3364], ["O", 0.9415, 0.66, 0.2107], ["O", 0.561, 0.6891, 0.6737], ["O", 0.5658, 0.9418, 0.0934], ["O", 0.0932, 0.8087, 0.018], ["O", 0.3532, 0.9226, 0.2745], ["O", 0.6429, 0.5457, 0.2883], ["O", 0.623, 0.3589, 0.9755], ["Zr", 0.9097, 0.7703, 0.0492], ["Zr", 0.7498, 0.9917, 0.1631], ["O", 0.6004, 0.0554, 0.2915], ["O", 0.8798, 0.7196, 0.866], ["O", 0.0685, 0.2109, 0.9699], ["Zr", 0.4535, 0.8139, 0.0032], ["O", 0.1288, 0.6327, 0.8133], ["O", 0.4738, 0.9147, 0.8538], ["O", 0.3996, 0.18, 0.0494], ["Zr", 0.7499, 0.0625, 0.843], ["Zr", 0.6423, 0.6362, 0.1372], ["Zr", 0.701, 0.7448, 0.7966], ["O", 0.1537, 0.9223, 0.3848], ["Zr", 0.3825, 0.6777, 0.6241], ["O", 0.3082, 0.9437, 0.047], ["O", 0.5346, 0.3683, 0.7031], ["Zr", 0.226, 0.5255, 0.947], ["O", 0.8115, 0.9272, 0.9961], ["O", 0.6528, 0.4314, 0.5084], ["O", 0.191, 0.9993, 0.8389], ["O", 0.1423, 0.3894, 0.8283], ["O", 0.1703, 0.7211, 0.2718], ["Zr", 0.4502, 0.3921, 0.5247], ["Zr", 0.7798, 0.4193, 0.3415], ["O", 0.3445, 0.1755, 0.8148], ["O", 0.4711, 0.6003, 0.4692], ["O", 0.6832, 0.7925, 0.4418], ["O", 0.7154, 0.1427, 0.0257], ["O", 0.7448, 0.785, 0.183], ["O", 0.8074, 0.9594, 0.353], ["Zr", 0.8658, 0.7692, 0.3472], ["Zr", 0.3493, 0.5943, 0.3], ["Zr", 0.1648, 0.3994, 0.6479], ["O", 0.8729, 0.1329, 0.2169], ["O", 0.7193, 0.9115, 0.7455], ["O", 0.3722, 0.4271, 0.9186], ["O", 0.3261, 0.5063, 0.6499], ["O", 0.0583, 0.2332, 0.6674], ["O", 0.9435, 0.4012, 0.2501], ["O", 0.0147, 0.7443, 0.4674], ["O", 0.2445, 0.0475, 0.6056], ["O", 0.9347, 0.0768, 0.811], ["O", 0.8238, 0.2831, 0.4656], ["Zr", 0.0784, 0.5345, 0.2166], ["Zr", 0.4847, 0.2986, 0.865], ["Si", 0.1477, 0.7745, 0.4125], ["Zr", 0.0164, 0.2353, 0.1552], ["O", 0.903, 0.4668, 0.8274], ["O", 0.2765, 0.3081, 0.5233], ["O", 0.4006, 0.418, 0.3333], ["O", 0.0319, 0.5192, 0.0247], ["O", 0.5781, 0.1267, 0.7615], ["O", 0.7853, 0.2435, 0.7699], ["Zr", 0.1892, 0.8087, 0.8468], ["Zr", 0.0665, 0.0284, 0.6821], ["O", 0.0523, 0.8347, 0.7126], ["Zr", 0.6381, 0.9763, 0.4547], ["O", 0.9668, 0.8879, 0.2001], ["Zr", 0.4074, 0.0203, 0.7241], ["O", 0.1647, 0.3464, 0.1687], ["O", 0.2733, 0.7241, 0.4733], ["O", 0.7411, 0.0862, 0.549], ["O", 0.0704, 0.2049, 0.3505], ["O", 0.7027, 0.3198, 0.203]]}, "structure_after_r2scan": {"lattice_angstrom": [[10.887, -0.132, 0.039], [-0.132, 10.897, 0.035], [0.039, 0.035, 10.872]], "sites_fractional": [["Si", 0.8939, 0.4862, 0.9722], ["Zr", 0.4467, 0.0583, 0.1773], ["Si", 0.7188, 0.2882, 0.0602], ["Zr", 0.3173, 0.0205, 0.4378], ["Zr", 0.1605, 0.9044, 0.1796], ["O", 0.1433, 0.0839, 0.1433], ["O", 0.348, 0.1593, 0.3187], ["Zr", 0.6748, 0.255, 0.6096], ["O", 0.792, 0.6489, 0.6577], ["O", 0.8258, 0.5901, 0.4179], ["O", 0.6014, 0.7113, 0.9562], ["O", 0.7943, 0.5724, 0.0362], ["O", 0.2507, 0.5629, 0.133], ["Zr", 0.6646, 0.6167, 0.517], ["O", 0.3189, 0.8271, 0.7045], ["O", 0.4661, 0.9616, 0.5378], ["O", 0.5137, 0.22, 0.5205], ["O", 0.1829, 0.4956, 0.3642], ["Zr", 0.2379, 0.1208, 0.9708], ["O", 0.8644, 0.3373, 0.0187], ["O", 0.9781, 0.0149, 0.5297], ["O", 0.0388, 0.5147, 0.6027], ["Zr", 0.9698, 0.2759, 0.8207], ["O", 0.3212, 0.699, 0.9297], ["Zr", 0.9038, 0.1239, 0.4118], ["O", 0.4653, 0.6889, 0.1722], ["Zr", 0.9764, 0.6538, 0.7002], ["Zr", 0.236, 0.3102, 0.3316], ["O", 0.9399, 0.6597, 0.21], ["O", 0.5623, 0.6861, 0.6765], ["O", 0.5667, 0.9432, 0.0935], ["O", 0.0958, 0.8104, 0.0194], ["O", 0.3551, 0.9253, 0.2755], ["O", 0.645, 0.5428, 0.2855], ["O", 0.6244, 0.3576, 0.9745], ["Zr", 0.9124, 0.7727, 0.0493], ["Zr", 0.7487, 0.9902, 0.1634], ["O", 0.6003, 0.052, 0.2938], ["O", 0.8826, 0.7218, 0.8662], ["O", 0.0679, 0.2094, 0.9686], ["Zr", 0.4531, 0.8154, 0.0052], ["O", 0.1307, 0.6334, 0.811], ["O", 0.4698, 0.9195, 0.857], ["O", 0.4016, 0.1821, 0.0458], ["Zr", 0.7484, 0.0618, 0.8423], ["Zr", 0.6413, 0.6354, 0.1369], ["Zr", 0.7036, 0.7406, 0.7988], ["O", 0.1581, 0.9225, 0.3904], ["Zr", 0.3847, 0.6779, 0.6252], ["O", 0.3104, 0.9476, 0.0499], ["O", 0.5359, 0.3701, 0.7039], ["Zr", 0.2252, 0.527, 0.9473], ["O", 0.814, 0.9276, 0.998], ["O", 0.649, 0.4265, 0.5045], ["O", 0.1892, 0.9996, 0.8393], ["O", 0.1409, 0.3903, 0.8263], ["O", 0.1698, 0.7227, 0.2748], ["Zr", 0.4484, 0.3904, 0.5266], ["Zr", 0.7789, 0.4174, 0.3405], ["O", 0.3448, 0.177, 0.8128], ["O", 0.4729, 0.6017, 0.4706], ["O", 0.6869, 0.7864, 0.4434], ["O", 0.7148, 0.1416, 0.0252], ["O", 0.7454, 0.7844, 0.1842], ["O", 0.8076, 0.9576, 0.3523], ["Zr", 0.8673, 0.7685, 0.3473], ["Zr", 0.3483, 0.5968, 0.302], ["Zr", 0.1641, 0.3998, 0.6447], ["O", 0.8713, 0.1332, 0.2167], ["O", 0.7178, 0.9088, 0.7482], ["O", 0.3716, 0.4305, 0.9198], ["O", 0.3281, 0.5038, 0.6505], ["O", 0.0579, 0.2335, 0.666], ["O", 0.9434, 0.4007, 0.2487], ["O", 0.0147, 0.7428, 0.4702], ["O", 0.2461, 0.0487, 0.6055], ["O", 0.9333, 0.0768, 0.8095], ["O", 0.8226, 0.2827, 0.4656], ["Zr", 0.0767, 0.5369, 0.2169], ["Zr", 0.4816, 0.3024, 0.8675], ["Si", 0.1494, 0.7744, 0.4161], ["Zr", 0.0166, 0.2354, 0.153], ["O", 0.904, 0.4687, 0.8262], ["O", 0.2729, 0.3082, 0.5193], ["O", 0.4, 0.422, 0.3324], ["O", 0.0306, 0.5226, 0.0244], ["O", 0.5796, 0.127, 0.76], ["O", 0.7863, 0.2425, 0.766], ["Zr", 0.1898, 0.8094, 0.8453], ["Zr", 0.0664, 0.0283, 0.6811], ["O", 0.0546, 0.835, 0.7103], ["Zr", 0.6389, 0.9676, 0.4543], ["O", 0.9704, 0.8866, 0.2046], ["Zr", 0.4096, 0.0227, 0.7233], ["O", 0.1655, 0.3486, 0.1643], ["O", 0.2734, 0.7206, 0.4746], ["O", 0.7355, 0.0845, 0.5471], ["O", 0.0692, 0.2062, 0.3481], ["O", 0.7009, 0.3164, 0.2025]]}, "run_times": ["r²SCAN and HSE06 on the channel's crystal in our DFT code (4 atoms): 11 s on 16 vCPUs (Intel Xeon).", "melt, quench and vibrations of the glass with PET-MAD, 6 runs (99 atoms): 1,009 to 1,249 s each on 4 vCPUs (Intel Xeon).", "r²SCAN relaxation of the glass in our DFT code, 6 runs (99 atoms): 98 to 351 s each on 16 vCPUs (AMD EPYC, Intel Xeon).", "levels of the glass in our DFT code, once with HSE06 and twice with dielectric-dependent PBE0, 6 runs (99 atoms): 183 to 368 s each on 16 vCPUs (AMD EPYC).", "melt and quench of the insulator on the channel with PET-MAD, 10 runs (285 atoms): 648 to 1,609 s each on 16 vCPUs (AMD EPYC, Intel Xeon).", "r²SCAN relaxation of the stack in our DFT code, 10 runs (375 atoms): 331 to 1,126 s each on 16 vCPUs (AMD EPYC, Intel Xeon)."]}